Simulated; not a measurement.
{"formula": "Y3ScMg12", "space_group": "P4/mmm", "property": "electric field gradients and quadrupole couplings", "method": {"name": "r²SCAN", "program": "dft", "known_error": "In our tests on 74 crystals, 83 quadrupole couplings of various elements lay typically 10% from the measured ones, and within 25% four times in five, though small ones can be far off."}, "notes": ["The gradients are for atoms at rest. Vzz is the tensor's principal value of largest size. A coupling is the size of eQVzz/h, for the isotope's tabulated quadrupole moment Q (Stone, IAEA, INDC(NDS)-0833, 2021). A site's number counts its element's sites in the structure's order."], "values": {"sites": {"Y1": {"Vzz_1e21_V_per_m2": -1.29, "asymmetry": 0.0}, "Y2": {"Vzz_1e21_V_per_m2": -1.51, "asymmetry": 0.0}, "Sc": {"Vzz_1e21_V_per_m2": -1.32, "asymmetry": 0.0, "Vzz_axis": "along c", "isotope": "45Sc", "quadrupole_coupling_size_MHz": 7.03, "highest_NQR_line_MHz": 1.51}, "Mg1": {"Vzz_1e21_V_per_m2": 0.98, "asymmetry": 0.0, "isotope": "25Mg", "quadrupole_coupling_size_MHz": 4.73, "highest_NQR_line_MHz": 1.42}, "Mg2": {"Vzz_1e21_V_per_m2": 1.62, "asymmetry": 0.0, "isotope": "25Mg", "quadrupole_coupling_size_MHz": 7.82, "highest_NQR_line_MHz": 2.35}, "Mg3": {"Vzz_1e21_V_per_m2": 1.11, "asymmetry": 0.0, "isotope": "25Mg", "quadrupole_coupling_size_MHz": 5.32, "highest_NQR_line_MHz": 1.6}, "Mg4": {"Vzz_1e21_V_per_m2": 0.74, "asymmetry": 0.22, "isotope": "25Mg", "quadrupole_coupling_size_MHz": 3.54, "highest_NQR_line_MHz": 1.05}, "Mg5": {"Vzz_1e21_V_per_m2": -0.55, "asymmetry": 0.74, "isotope": "25Mg", "quadrupole_coupling_size_MHz": 2.63, "highest_NQR_line_MHz": 0.728}}}, "structure": {"cell": {"a": 4.739, "c": 17.623}, "sites": [["Y", "1a", 0, 0, 0], ["Y", "2g", 0, 0, 0.2583], ["Sc", "1b", 0, 0, 0.5], ["Mg", "1c", 0.5, 0.5, 0], ["Mg", "1d", 0.5, 0.5, 0.5], ["Mg", "2h", 0.5, 0.5, 0.2591], ["Mg", "4i", 0, 0.5, 0.1293], ["Mg", "4i", 0, 0.5, 0.3844]], "relaxed_in": "r²SCAN", "starting_structure": "a calculated one from the Alexandria database"}, "ground_state": {"method": "r²SCAN", "program": "dft", "energy_above_hull_meV_per_atom": 25, "magnetic_order": "none"}, "notes_on_the_results": {"notes": ["At Y1, Y2, Mg1, Mg2, Mg3, Mg4 and Mg5, a coarser mesh of k-points may change the gradient by up to a quarter, or by 0.04 × 10²¹ V/m² where it is small."]}, "run_times": {"this_property": ["r²SCAN single point with electric field gradients, 2 runs (16 atoms): 10 s (256 k-points) and 12 s (484 k-points) on 16 vCPUs (AMD EPYC)."]}}